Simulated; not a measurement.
{"material": "amorphous SiO₂/largely crystalline HfO₂ with an oxide layer of 50% Be and 50% Tm", "family": "dipole layers between amorphous silica and largely crystalline hafnia", "design": {"dopant": "Be", "codopant": "Tm", "share": 50}, "added_cations_1e14_per_cm2": {"Be": 3.63, "Tm": 3.63}, "method": "Learned potentials made this structure. NEP89 quenched the two films, and PET-MAD relaxed them, and then, with every mass set to 25 u, melted the middle of the stack at 5000 K, held it at 3200 K for 4.5 ps, cooled it to 1400 K in 9 ps and then to 100 K, and relaxed it. r²SCAN in our DFT code at 500 eV (PAW, Γ point, dipole correction) then relaxed it for up to 12 steps, towards 0.12 eV/Å. Atoms tagged 0 stayed where the potentials put them, and those tagged 2 moved as one body. The undoped stacks' and crystalline oxides' values were calculated beforehand in our DFT code, with the same PAW files. A threshold shift is the vacuum step of a blank, which is the same stack with a layer of HfO₂, less this stack's. The learned potential is poor for open 4f shells, so it melted Lu in place of Tm, and only the DFT relaxation tells the two apart. There Tm is trivalent, with its 4f electrons held in the core, so their levels are left out of the gap.", "check_against_measurements": "This method missed its check: for six elements, differences between mean shifts were 0.32 V off, where 0.25 was allowed and predicting no change gives 0.44. That supports a large change's direction, and not its size. The other quantities are unchecked. No measured shift was compared for Be. No measured shift was compared for Tm.", "limits": "There is no silicon channel, gate metal or fixed charge, and the layer was put at the interface by hand. The potentials have no explicit long-range electrostatics. PET-MAD's energies favour large dipoles more than r²SCAN's do, so it probably exaggerates differences between layers. The slab's free faces can set its gap. The melt's height is fixed by an assumed volume for each oxide, which the added thickness mostly repeats.", "note": "This is one small glass. Its step scatters from glass to glass by 0.6 to 1.2 V, depending on the layer, so only the mean of many is a prediction. A state's shares are as our DFT code divides it among the atoms, and another division would give other shares.", "caution": "Some of these results are doubtful; see the notes after them.", "zero_of_the_shifts": "The blank only adds HfO₂ to HfO₂, which should shift nothing, yet its vacuum step lies 0.26 ± 0.05 V from that of the stack with no layer, for an unknown cause. So the zero of these shifts is unsure by about that much, and those from the blank were mostly more negative than the measured ones. This layer's mean shift is negative from the blank and positive from the stack with no layer, so the calculation doesn't show which way it moves a threshold.", "threshold_shift_of_all_cells_V": {"mean": -0.06, "standard_error": 0.083, "cells": 127, "mean_from_the_stack_with_no_layer": 0.203}, "r2SCAN": {"vacuum_step_hafnia_less_silica_eV": -1.101, "slab_gap_eV": 4.497, "highest_filled_state_shares": {"O": 0.95, "Si": 0.01, "Hf": 0.03, "Be": 0.0, "Tm": 0.0}, "lowest_empty_state_shares": {"O": 0.4, "Si": 0.0, "Hf": 0.6, "Be": 0.0, "Tm": 0.0}, "threshold_shift_V": -0.525, "largest_force_left_eV_per_angstrom": 0.073, "dopants": {"Be": {"effective_coordination_number": 3.39, "oxygen_bond_angstrom": 1.598, "share_of_its_oxygens_on_Si": 0.67, "share_of_its_oxygens_on_Hf": 0.33}, "Tm": {"effective_coordination_number": 5.07, "oxygen_bond_angstrom": 2.207, "share_of_its_oxygens_on_Si": 0.37, "share_of_its_oxygens_on_Hf": 0.58}}, "Si_O_Si_bridges": 42, "oxygens_on_one_Si": 12, "O_O_bonds": 0}, "structure_from_the_learned_potentials": {"cell_angstrom": [10.5, 10.5, 28.0], "elements": "O Si O O O O O O O O O O O Si Si Si O O Si Si O O O O Si Si O Si Si O Si O Si O O O O Si O Si Si O O O Si O O O O O Si O O O O O O O Si O Si O Si O O Si Si Si Si O O O O Hf O O O Hf O O O Hf O O Hf O O Hf Hf O O Hf O O O O Hf O O O O Hf Hf O Hf O Hf Hf O Hf O O O Hf O O Hf O O Hf O O O Hf Hf O Hf O O O O Hf Hf O O Hf O O O O O Hf O O Be Tm Be O O O O O O O Be O Be O O Tm Tm Tm", "tags": "100110001110111100110010000011100110110001111101011010011110000111001100121121222111221122211111122121222221211212221121221121112212211221112221111111111111111111", "positions_angstrom": [[6.776, 10.42, 11.706], [8.002, 7.991, 5.925], [7.133, 3.147, 7.296], [7.581, 6.869, 9.455], [0.68, 4.855, 11.394], [8.863, 3.274, 5.388], [6.727, 7.056, 5.538], [1.797, 2.548, 8.375], [4.919, 0.002, 13.675], [2.689, 6.406, 10.939], [1.174, 10.026, 11.068], [3.029, 1.208, 6.461], [6.447, 8.393, 13.463], [7.79, 1.987, 13.986], [1.679, 3.569, 11.193], [3.507, 10.357, 14.374], [7.755, 9.486, 5.263], [6.931, 1.698, 5.039], [3.384, 5.439, 9.785], [2.75, 10.15, 11.629], [6.109, 5.636, 7.671], [7.339, 0.576, 7.399], [0.697, 2.324, 10.546], [2.779, 5.827, 8.277], [5.842, 5.8, 6.084], [6.678, 1.872, 8.166], [9.803, 2.257, 7.844], [6.895, 0.259, 5.841], [3.698, 8.776, 9.194], [1.848, 5.939, 13.57], [5.746, 6.974, 13.866], [10.271, 7.116, 8.056], [10.006, 3.238, 6.525], [2.041, 8.569, 9.046], [2.775, 1.302, 14.499], [5.298, 10.439, 5.843], [5.024, 5.409, 9.917], [7.676, 1.211, 11.173], [10.113, 4.796, 6.971], [2.876, 5.554, 6.677], [8.895, 7.682, 8.714], [7.092, 1.815, 9.746], [9.218, 0.817, 11.06], [3.792, 9.345, 10.706], [6.385, 10.018, 13.24], [2.405, 3.383, 12.656], [8.03, 8.326, 7.51], [2.865, 3.958, 10.169], [1.516, 6.285, 6.092], [4.487, 7.078, 14.948], [0.709, 9.364, 9.616], [4.183, 9.732, 8.009], [7.523, 2.31, 12.401], [0.881, 2.665, 5.876], [4.234, 6.1, 5.953], [9.726, 8.678, 9.73], [2.705, 9.471, 13.157], [0.562, 7.568, 12.2], [1.377, 6.23, 11.953], [3.01, 3.944, 6.483], [10.464, 6.344, 6.632], [6.355, 4.455, 5.269], [4.367, 0.51, 7.046], [5.148, 5.98, 12.759], [0.53, 0.231, 8.751], [5.99, 6.451, 9.073], [2.219, 2.569, 6.795], [7.271, 3.165, 5.683], [0.472, 1.826, 8.917], [4.901, 7.68, 9.056], [9.401, 7.14, 5.626], [5.075, 1.674, 7.949], [7.349, 7.192, 19.354], [9.144, 10.083, 22.533], [3.954, 7.257, 19.251], [7.369, 9.947, 19.21], [5.644, 8.619, 21.14], [2.106, 6.029, 18.763], [2.144, 0.842, 20.953], [2.144, 3.367, 21.141], [7.394, 0.876, 22.909], [7.38, 8.535, 17.796], [1.949, 4.703, 17.245], [8.938, 7.215, 17.346], [7.393, 7.5, 21.429], [3.892, 6.127, 22.901], [3.738, 9.948, 18.589], [2.165, 0.665, 18.896], [2.144, 10.084, 22.534], [3.895, 8.935, 22.961], [9.142, 0.836, 20.95], [5.633, 0.677, 18.743], [5.783, 9.612, 17.226], [8.938, 9.696, 17.268], [0.824, 1.246, 12.994], [0.321, 4.7, 19.16], [0.003, 5.089, 15.203], [3.894, 0.877, 22.904], [2.144, 8.617, 21.142], [0.556, 9.751, 15.498], [5.644, 6.093, 20.948], [5.603, 5.822, 18.945], [3.894, 2.252, 21.434], [9.144, 3.362, 21.145], [5.644, 4.836, 22.53], [7.391, 3.686, 22.959], [3.892, 7.503, 21.431], [0.485, 3.272, 17.697], [7.393, 8.934, 22.956], [4.045, 8.427, 17.278], [0.567, 9.965, 18.586], [0.395, 3.684, 22.959], [7.457, 1.935, 19.189], [5.645, 10.085, 22.533], [9.145, 8.614, 21.141], [0.391, 6.125, 22.909], [9.161, 0.591, 18.806], [7.282, 4.739, 18.486], [9.147, 6.086, 20.948], [0.136, 8.432, 17.203], [2.138, 6.091, 20.951], [3.894, 3.686, 22.959], [0.332, 7.028, 15.621], [0.562, 1.274, 14.976], [0.393, 7.497, 21.435], [2.169, 7.618, 17.406], [9.131, 5.819, 18.778], [7.259, 0.444, 14.25], [0.394, 8.933, 22.961], [7.393, 6.128, 22.901], [3.903, 1.917, 19.309], [2.143, 4.835, 22.532], [7.393, 2.249, 21.435], [0.313, 7.229, 19.154], [3.984, 4.721, 18.809], [0.394, 2.248, 21.433], [5.644, 3.369, 21.139], [9.291, 1.804, 14.466], [9.387, 1.928, 17.288], [0.401, 1.952, 19.356], [5.646, 0.843, 20.952], [9.144, 4.834, 22.533], [0.392, 0.874, 22.905], [6.69, 6.007, 14.859], [5.319, 5.987, 15.875], [3.713, 4.903, 13.827], [2.387, 1.817, 12.968], [5.633, 6.928, 17.227], [2.021, 1.857, 17.292], [3.34, 9.459, 15.672], [0.812, 3.25, 15.471], [5.622, 2.037, 17.273], [7.197, 3.247, 14.884], [4.543, 4.589, 15.778], [0.116, 1.019, 11.628], [9.487, 4.604, 16.94], [7.602, 4.772, 14.485], [3.144, 1.157, 11.782], [9.026, 5.014, 14.052], [3.779, 3.251, 17.293], [7.526, 3.043, 17.192], [1.248, 8.156, 14.13]]}, "structure_after_r2SCAN": {"cell_angstrom": [10.5, 10.5, 28.0], "elements": "O Si O O O O O O O O O O O Si Si Si O O Si Si O O O O Si Si O Si Si O Si O Si O O O O Si O Si Si O O O Si O O O O O Si O O O O O O O Si O Si O Si O O Si Si Si Si O O O O Hf O O O Hf O O O Hf O O Hf O O Hf Hf O O Hf O O O O Hf O O O O Hf Hf O Hf O Hf Hf O Hf O O O Hf O O Hf O O Hf O O O Hf Hf O Hf O O O O Hf Hf O O Hf O O O O O Hf O O Be Tm Be O O O O O O O Be O Be O O Tm Tm Tm", "tags": "100110001110111100110010000011100110110001111101011010011110000111001100121121222111221122211111122121222221211212221121221121112212211221112221111111111111111111", "positions_angstrom": [[6.737, 10.439, 11.634], [8.002, 7.991, 5.925], [7.133, 3.147, 7.296], [7.589, 6.861, 9.45], [0.645, 4.867, 11.217], [8.863, 3.274, 5.388], [6.727, 7.056, 5.538], [1.797, 2.548, 8.375], [4.88, -0.018, 13.606], [2.725, 6.363, 10.921], [1.179, 10.058, 11.005], [3.029, 1.208, 6.461], [6.475, 8.427, 13.388], [7.766, 2.021, 13.872], [1.646, 3.571, 11.111], [3.457, 10.375, 14.29], [7.755, 9.486, 5.263], [6.931, 1.698, 5.039], [3.41, 5.403, 9.758], [2.746, 10.206, 11.558], [6.109, 5.636, 7.671], [7.339, 0.576, 7.399], [0.663, 2.318, 10.504], [2.779, 5.827, 8.277], [5.842, 5.8, 6.084], [6.678, 1.872, 8.166], [9.803, 2.257, 7.844], [6.895, 0.259, 5.841], [3.7, 8.764, 9.181], [1.725, 5.978, 13.433], [5.742, 7.008, 13.71], [10.271, 7.116, 8.056], [10.006, 3.238, 6.525], [2.044, 8.55, 9.028], [2.775, 1.344, 14.422], [5.298, 10.439, 5.843], [5.041, 5.374, 9.886], [7.659, 1.218, 11.127], [10.113, 4.796, 6.971], [2.876, 5.554, 6.677], [8.895, 7.682, 8.714], [7.099, 1.846, 9.72], [9.195, 0.801, 11.047], [3.795, 9.366, 10.678], [6.357, 10.047, 13.167], [2.314, 3.419, 12.596], [8.03, 8.326, 7.51], [2.882, 3.924, 10.133], [1.516, 6.285, 6.092], [4.437, 7.095, 14.742], [0.711, 9.357, 9.581], [4.183, 9.732, 8.009], [7.464, 2.347, 12.304], [0.881, 2.665, 5.876], [4.234, 6.1, 5.953], [9.709, 8.713, 9.695], [2.655, 9.51, 13.071], [0.522, 7.59, 11.947], [1.324, 6.234, 11.806], [3.01, 3.944, 6.483], [10.464, 6.344, 6.632], [6.355, 4.455, 5.269], [4.367, 0.51, 7.046], [5.173, 6.044, 12.571], [0.546, 0.213, 8.689], [5.999, 6.443, 9.076], [2.219, 2.569, 6.795], [7.271, 3.165, 5.683], [0.473, 1.803, 8.89], [4.901, 7.667, 9.057], [9.401, 7.14, 5.626], [5.075, 1.674, 7.949], [7.224, 7.184, 19.143], [9.013, 10.061, 22.315], [3.835, 7.233, 19.047], [7.245, 9.944, 19.01], [5.513, 8.597, 20.922], [1.992, 6.014, 18.562], [2.013, 0.82, 20.735], [2.014, 3.346, 20.923], [7.264, 0.854, 22.691], [7.257, 8.54, 17.603], [1.838, 4.687, 17.066], [8.808, 7.215, 17.141], [7.262, 7.479, 21.212], [3.762, 6.105, 22.683], [3.612, 9.931, 18.425], [2.033, 0.651, 18.684], [2.014, 10.062, 22.316], [3.764, 8.913, 22.743], [9.011, 0.815, 20.732], [5.498, 0.665, 18.528], [5.651, 9.608, 17.043], [8.818, 9.692, 17.075], [0.829, 1.242, 12.932], [0.187, 4.697, 18.97], [-0.09, 5.12, 15.004], [3.764, 0.855, 22.686], [2.014, 8.595, 20.924], [0.456, 9.772, 15.349], [5.514, 6.071, 20.73], [5.482, 5.797, 18.74], [3.763, 2.23, 21.216], [9.013, 3.34, 20.927], [5.513, 4.814, 22.312], [7.26, 3.665, 22.742], [3.762, 7.481, 21.213], [0.345, 3.293, 17.507], [7.262, 8.913, 22.738], [3.927, 8.404, 17.126], [0.439, 9.956, 18.404], [0.265, 3.662, 22.742], [7.339, 1.926, 18.968], [5.514, 10.064, 22.315], [9.015, 8.592, 20.924], [0.261, 6.103, 22.692], [9.044, 0.58, 18.593], [7.162, 4.731, 18.306], [9.017, 6.064, 20.731], [0.011, 8.421, 17.024], [2.008, 6.069, 20.733], [3.764, 3.664, 22.741], [0.21, 7.066, 15.421], [0.526, 1.307, 14.912], [0.263, 7.475, 21.217], [2.051, 7.597, 17.214], [8.998, 5.823, 18.568], [7.213, 0.494, 14.167], [0.264, 8.912, 22.743], [7.263, 6.106, 22.683], [3.749, 1.919, 19.064], [2.013, 4.813, 22.315], [7.262, 2.227, 21.217], [0.184, 7.222, 18.94], [3.88, 4.696, 18.574], [0.264, 2.227, 21.216], [5.513, 3.347, 20.921], [9.273, 1.828, 14.292], [9.287, 1.916, 17.066], [0.285, 1.951, 19.142], [5.516, 0.821, 20.734], [9.013, 4.812, 22.315], [0.261, 0.852, 22.687], [6.642, 6.024, 14.724], [5.248, 6.01, 15.701], [3.671, 5.008, 13.64], [2.358, 1.852, 12.903], [5.524, 6.925, 17.036], [1.836, 1.806, 17.033], [3.225, 9.472, 15.566], [0.724, 3.308, 15.29], [5.499, 2.027, 17.062], [7.157, 3.282, 14.746], [4.458, 4.624, 15.594], [0.092, 1.039, 11.591], [9.362, 4.616, 16.736], [7.544, 4.796, 14.314], [3.141, 1.213, 11.709], [8.954, 5.032, 13.831], [3.636, 3.218, 17.043], [7.413, 3.043, 17.018], [1.078, 8.228, 13.923]]}, "notes_on_the_results": {"known_limit": "Where our DFT code holds a lanthanide's 4f shell in the core, it uses pslibrary's PAW files with an added f projector. That projector was set by agreement with VASP, so a repeat in VASP isn't wholly independent. "}, "run_times": ["melt and quench of 2 cells with the learned potential PET-MAD, 64 runs (162 atoms): 2,083 to 5,245 s each on 4 vCPUs (AMD EPYC, Intel Xeon).", "r²SCAN relaxation in our DFT code, 128 runs (162 atoms): 116 to 1,040 s each on 16 vCPUs (AMD EPYC, Intel Xeon).", "HSE06 single point in our DFT code, 4 runs (162 atoms): 441 to 1,067 s each on 16 vCPUs (AMD EPYC, Intel Xeon)."]}